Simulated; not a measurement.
{"formula": "La2RhAl3", "space_group": "R-3m", "property": "plasma frequency and Fermi velocity", "method": {"name": "r²SCAN", "program": "The DFT code and BoltzTraP2 26.3.1", "known_error": "In our tests on 28 metals, its plasma frequencies missed the measured ones by 13% in the median and were mostly too high, most of all in the magnets Fe and FeSn, at 1.7 and 2.6 times the measured."}, "notes": ["BoltzTraP2 interpolated the bands from 3281 irreducible k-points. The sums over the Fermi surface are at 300 K, without spin–orbit coupling. The plasma frequency is Drude's, unscreened. All electrons are taken to have one mean free path λ, which isn't calculated. Correlations that make electrons heavier are left out."], "values": {"plasma_frequency_eV": 3.53, "rms_fermi_velocity_1e5_m_per_s": 4.39, "resistivity_times_mean_free_path_1e-16_ohm_m2": 18.5, "lowest_plasma_frequency_eV": 3.31, "highest_plasma_frequency_eV": 3.93, "resistivity_times_mean_free_path_along_best_axis_1e-16_ohm_m2": 13.9, "resistivity_times_mean_free_path_along_worst_axis_1e-16_ohm_m2": 22.2}, "structure": {"cell": {"a": 5.629, "c": 13.7}, "sites": [["La", "6c", 0, 0, 0.3746], ["Rh", "3a", 0, 0, 0], ["Al", "9d", 0.5, 0, 0.5]], "relaxed_in": "r²SCAN", "starting_structure": "a calculated one from the Alexandria database"}, "ground_state": {"method": "r²SCAN", "program": "dft", "energy_above_hull_meV_per_atom": 54, "magnetic_order": "none"}, "notes_on_the_results": {"notes": ["The plasma frequency is 3.31 eV in the ab plane and 3.93 along c, with a root mean square of 3.53. On their own k-mesh, these sums have 0.52 states per eV and atom at the Fermi level.", "The resistivity times λ is 22.2 × 10⁻¹⁶ Ω m² in the ab plane and 13.9 along c, with a harmonic mean of 18.5.", "The remaining notes are on the crystal's structure and ground state.", "Another structure of this formula, one from Alexandria in space group P6_3/mmc, lies 26 meV per atom below the crystal."]}, "run_times": {"this_property": ["r²SCAN single point with band energies, 2 runs (6 atoms, 7×7×7 k-mesh): 13 s (bands at 77 k-points) and 17 s (bands at 189 k-points) on 4 vCPUs (Intel Xeon).", "r²SCAN single point with band energies, 8 runs (6 atoms, 7×7×7 k-mesh): from 6 s (bands at 320 k-points) to 21 s (bands at 1,641 k-points) on 16 vCPUs, summing to 91 s.", "BoltzTraP2, band interpolation and Boltzmann transport, 4 runs (6 atoms, 5 bands): from 4 s (77 irreducible k-points) to 15 s (1,156 irreducible k-points) on 4 vCPUs (AMD EPYC), summing to 29 s.", "BoltzTraP2, band interpolation and Boltzmann transport (6 atoms, 5 bands, 3,281 irreducible k-points): 46 s on 32 vCPUs (AMD EPYC).", "Together these used 53 vCPU-minutes."]}}